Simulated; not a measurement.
{"series": "Cu(C2H5)* → Cu(C2H4)* + H*, on the clean faces of conductors", "what_changes": "the face", "about": "These values are gathered from the members' own records, and the series may have further members that aren't given here. A pair of members is compared in the methods that have both. The methods disagree on it if two put it in opposite orders, each by more than any stated margin, and it's otherwise too close to tell if one is within that margin. Signs are counted likewise. A percentage is null where the mean size is within the margin. Agreement between methods doesn't show that they're right.", "quantities": [{"quantity": "the reaction's energy, in eV", "methods_and_checks": ["Plane-wave PAW DFT. rev-vdW-DF2 made the structures and vibrations, from starts that learned potentials proposed, and r²SCAN+rVV10, optB88-vdW and RPBE are single points on those structures. optB88-vdW is close kin to rev-vdW-DF2, so their agreement shows little, and RPBE has no dispersion, so it binds large fragments too weakly. A star marks what is adsorbed. Each fragment is alone in its cell on a clean face, where a film that grows is crowded and rough. Energies are electronic, with no zero-point energy unless they say so. Against 9 binding energies of H, O and small molecules on Ru, Rh and Ir, derived from measurements, the mean absolute error was 0.33 eV (29% of the mean size) in rev-vdW-DF2, 0.49 (43%) in r²SCAN+rVV10, 0.33 (29%) in optB88-vdW and 0.29 (25%) in RPBE. In rev-vdW-DF2, all of them were too strong. RPBE's error is mostly that of NH₃ and two alkanes, which it binds too weakly or not at all. In rev-vdW-DF2, 7 differences between them of over 0.2 eV (0.61 on average) were 25% off, and 100% had the right sign. So rev-vdW-DF2 missed our pass mark (0.2 eV and 25%, with differences under 50% off and 85% right in sign). Trends between faces are barely tested. No measured case had a halogen, a precursor or a large ligand, or was on Mo or a compound. In all 26 whole reactions that were checked against tabulated enthalpies (of metal halides, carbonyls and RuO₄), all four methods put the way from the gaseous precursor to the film too far uphill, by a mean 1.6 to 1.9 eV a molecule (47% to 57% of the mean size). Their spread doesn't show this error, and how it's shared among the steps is unknown."], "members": [{"member": "Cu(111)", "rev-vdW-DF2": -0.14, "r²SCAN+rVV10": -0.29, "optB88-vdW": -0.09, "RPBE": -0.05}, {"member": "η₂-CuAl(001)", "rev-vdW-DF2": 0.35, "r²SCAN+rVV10": 0.37, "optB88-vdW": 0.3, "RPBE": 0.48}, {"member": "θ-CuAl₂(001)", "rev-vdW-DF2": 0.25, "r²SCAN+rVV10": 0.23, "optB88-vdW": 0.23, "RPBE": 0.36}, {"member": "θ-CuAl₂(101)", "rev-vdW-DF2": 0.33, "r²SCAN+rVV10": 0.31, "optB88-vdW": 0.34, "RPBE": 0.33}], "agreement": {"margin": 0.05, "all methods but RPBE": {"on_each_member's_sign": {"agree": 4, "disagree": 0}, "on_each_pair's_order": {"agree": 5, "disagree": 0, "too_close_to_tell": 1}}, "all methods": {"on_each_member's_sign": {"agree": 3, "disagree": 0, "too_close_to_tell": 1}, "on_each_pair's_order": {"agree": 4, "disagree": 0, "too_close_to_tell": 2}}, "r²SCAN+rVV10 against rev-vdW-DF2": {"on_each_member's_sign": {"agree": 4, "disagree": 0}, "on_each_pair's_order": {"agree": 5, "disagree": 0, "too_close_to_tell": 1}, "mean_difference": -0.0425, "mean_absolute_difference_as_percent_of_the_mean_size": 19.6, "mean_absolute_difference_in_changes_between_members_as_percent_of_their_mean_size": 32.9}, "optB88-vdW against rev-vdW-DF2": {"on_each_member's_sign": {"agree": 4, "disagree": 0}, "on_each_pair's_order": {"agree": 5, "disagree": 0, "too_close_to_tell": 1}, "mean_difference": -0.0025, "mean_absolute_difference_as_percent_of_the_mean_size": 12.1, "mean_absolute_difference_in_changes_between_members_as_percent_of_their_mean_size": 21.3}, "RPBE against rev-vdW-DF2": {"on_each_member's_sign": {"agree": 3, "disagree": 0, "too_close_to_tell": 1}, "on_each_pair's_order": {"agree": 4, "disagree": 0, "too_close_to_tell": 2}, "mean_difference": 0.0825, "mean_absolute_difference_as_percent_of_the_mean_size": 30.8, "mean_absolute_difference_in_changes_between_members_as_percent_of_their_mean_size": 26.5}}}, {"quantity": "the barrier, as the rise from the reactants to the highest of them, the top and the products, in eV", "methods_and_checks": ["Plane-wave PAW DFT. rev-vdW-DF2 made the structures and vibrations, from starts that learned potentials proposed, and r²SCAN+rVV10, optB88-vdW and RPBE are single points on those structures. optB88-vdW is close kin to rev-vdW-DF2, so their agreement shows little, and RPBE has no dispersion, so it binds large fragments too weakly. A star marks what is adsorbed. Each fragment is alone in its cell on a clean face, where a film that grows is crowded and rough. Energies are electronic, with no zero-point energy unless they say so. Against 15 barriers of small molecules on Ru, Rh, Ir and NiAl, derived from measurements (three are those of functionals that match molecular beams, one of them RPBE), the mean absolute error was 0.41 eV (46% of the mean size) in rev-vdW-DF2, 0.50 (55%) in r²SCAN+rVV10, 0.35 (39%) in optB88-vdW and 0.16 (18%) in RPBE. On average rev-vdW-DF2 put the 7 from the gas 0.56 eV (77%) too low, the 5 splittings on the surface 0.29 eV (31%) too low and the 3 recombinations 0.28 eV (22%) too high. In rev-vdW-DF2, 29 differences between them of over 0.2 eV (0.87 on average) were 58% off, and 86% had the right sign. So rev-vdW-DF2 missed our pass mark (0.2 eV and 25%, with differences under 50% off and 85% right in sign). RPBE met it. Trends between faces are barely tested. No measured case had a halogen, a precursor or a large ligand, or was on Mo or a silicide. In all 26 whole reactions that were checked against tabulated enthalpies (of metal halides, carbonyls and RuO₄), all four methods put the way from the gaseous precursor to the film too far uphill, by a mean 1.6 to 1.9 eV a molecule (47% to 57% of the mean size). Their spread doesn't show this error, and how it's shared among the steps is unknown."], "members": [{"member": "Cu(111)", "rev-vdW-DF2": 0.82, "r²SCAN+rVV10": 0.75, "optB88-vdW": 0.89, "RPBE": 0.95}, {"member": "η₂-CuAl(001)", "rev-vdW-DF2": 0.97, "r²SCAN+rVV10": 0.91, "optB88-vdW": 1.04, "RPBE": 0.93}, {"member": "θ-CuAl₂(001)", "rev-vdW-DF2": 0.83, "r²SCAN+rVV10": 0.71, "optB88-vdW": 0.9, "RPBE": 0.97}, {"member": "θ-CuAl₂(101)", "rev-vdW-DF2": 1.08, "r²SCAN+rVV10": 1.19, "optB88-vdW": 1.09, "RPBE": 1.1}], "agreement": {"margin": 0.05, "all methods but RPBE": {"on_each_member's_sign": {"agree": 4, "disagree": 0}, "on_each_pair's_order": {"agree": 4, "disagree": 0, "too_close_to_tell": 2}}, "all methods": {"on_each_member's_sign": {"agree": 4, "disagree": 0}, "on_each_pair's_order": {"agree": 2, "disagree": 0, "too_close_to_tell": 4}}, "r²SCAN+rVV10 against rev-vdW-DF2": {"on_each_member's_sign": {"agree": 4, "disagree": 0}, "on_each_pair's_order": {"agree": 5, "disagree": 0, "too_close_to_tell": 1}, "mean_difference": -0.035, "mean_absolute_difference_as_percent_of_the_mean_size": 9.7, "mean_absolute_difference_in_changes_between_members_as_percent_of_their_mean_size": 76.1}, "optB88-vdW against rev-vdW-DF2": {"on_each_member's_sign": {"agree": 4, "disagree": 0}, "on_each_pair's_order": {"agree": 4, "disagree": 0, "too_close_to_tell": 2}, "mean_difference": 0.055, "mean_absolute_difference_as_percent_of_the_mean_size": 5.9, "mean_absolute_difference_in_changes_between_members_as_percent_of_their_mean_size": 19.6}, "RPBE against rev-vdW-DF2": {"on_each_member's_sign": {"agree": 4, "disagree": 0}, "on_each_pair's_order": {"agree": 3, "disagree": 0, "too_close_to_tell": 3}, "mean_difference": 0.0625, "mean_absolute_difference_as_percent_of_the_mean_size": 8.9, "mean_absolute_difference_in_changes_between_members_as_percent_of_their_mean_size": 70.7}}}]}